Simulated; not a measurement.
{"formula": "HfB2O5", "space_group": "P2_1/c", "property": "relaxed structure and ground state", "method": {"name": "PBE", "program": "dft", "in_general": "The crystal is relaxed with density functional theory in a plane-wave PAW code, using PBE, a GGA functional, with spin. DFT starts from a learned potential's guess (PET-MAD or PET-OMat) where that lies near the starting structure, and from the starting structure too where the guess goes far. A few collinear magnetic orders are tried wherever a moment survives, and the relaxation keeps the starting symmetry unless such an order lowers it. All this is at 0 K, for perfectly ordered crystals, without zero-point energy, spin–orbit coupling, a Hubbard U or long-range dispersion forces."}, "structure": {"cell": {"a": 4.424, "b": 6.961, "c": 9.041, "beta": 90.63}, "sites": [["Hf", "4e", 0.0007, 0.112, 0.1705], ["B", "4e", 0.4664, 0.0873, 0.6672], ["B", "4e", 0.4714, 0.7298, 0.5762], ["O", "4e", 0.2119, 0.5902, 0.8199], ["O", "4e", 0.2295, 0.5983, 0.5321], ["O", "4e", 0.3071, 0.1548, 0.8087], ["O", "4e", 0.3304, 0.6039, 0.1504], ["O", "4e", 0.3496, 0.2224, 0.5556]], "relaxed_in": "PBE", "starting_structure": "a calculated one from the Materials Project", "before_relaxation": {"space_group": "P2_1/c", "cell": {"a": 4.373, "b": 6.889, "c": 8.959, "beta": 90.62}, "sites": [["Hf", "4e", 0.0008, 0.1119, 0.1705], ["B", "4e", 0.464, 0.0869, 0.6668], ["B", "4e", 0.4731, 0.7287, 0.5762], ["O", "4e", 0.2123, 0.5904, 0.8201], ["O", "4e", 0.2306, 0.5965, 0.5317], ["O", "4e", 0.3034, 0.155, 0.8086], ["O", "4e", 0.329, 0.6052, 0.1508], ["O", "4e", 0.3464, 0.2224, 0.5553]]}}, "values": {"volume_Å3_per_atom": 8.7, "density_g_per_cm3": 6.68, "formation_energy_eV_per_atom": -2.779, "band_gap_eV": 4.44, "least_direct_gap_eV": 4.57, "magnetic_order": "none"}, "notes_on_the_results": {"notes": ["Relaxed HfB₂O₅: space group P2_1/c, 32 atoms in the primitive cell, 8.70 Å³ per atom, 6.68 g/cm³", "Neighbours: Hf has 8 O at 2.09 to 2.45 Å [2 more O at 3.26 to 3.36 Å]. B1 and B2 have 4 O at 1.43 to 1.54 Å. O1 and O2 have 1 B at 1.43 to 1.46 Å and 2 Hf at 2.09 to 2.28 Å. O3 has 2 B at 1.51 and 1.54 Å (112° apart) and 2 Hf at 2.31 and 2.45 Å. O4 and O5 have 2 B at 1.47 to 1.48 Å (121 to 126° apart) and 1 Hf at 2.20 Å. The shortest Hf–Hf distance is 3.45 Å.", "Formation energy: −2.779 eV per atom, from hcp Hf (space group P6_3/mmc), α-rhombohedral B (space group R-3m) and O₂ molecules.", "Magnetism: no moments survive from a start with parallel spins.", "Band gap (PBE): 4.44 eV, indirect, from the zone-boundary point k = (0.5, 0, 0) to Γ. The least direct gap is 4.57 eV, at a point near k = (0, 0.2, 0). Here k is in the reciprocal axes of the conventional cell."]}, "run_times": {"this_calculation": ["The learned potential PET-MAD, first guess at the structure, which DFT may not use (32 atoms): 17 s on 4 vCPUs (Intel Xeon).", "PBE single point (32 atoms, 36 k-points, spin-polarised): 19 s on 4 vCPUs (AMD EPYC).", "PBE single point (32 atoms, 144 k-points): 8 s on 16 vCPUs (AMD EPYC).", "PBE relaxation (32 atoms, 36 k-points, 6 steps): 16 s on 16 vCPUs (AMD EPYC).", "PBE single point with band energies, 2 runs (32 atoms, 36 k-points): 5 s (bands at 36 k-points) and 8 s (bands at 93 k-points) on 16 vCPUs (AMD EPYC).", "PBE single point with band energies (32 atoms, 36 k-points, bands at 10 k-points): 10 s on 4 vCPUs (AMD EPYC).", "Together these used 13 vCPU-minutes."]}}